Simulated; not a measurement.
{"material": "amorphous SiO₂/largely crystalline HfO₂ with an oxide layer of 75% Lu and 25% Sc", "family": "dipole layers between amorphous silica and largely crystalline hafnia", "design": {"dopant": "Sc", "codopant": "Lu", "share": 75}, "added_cations_1e14_per_cm2": {"Lu": 5.44, "Sc": 1.81}, "method": "Learned potentials made this structure. NEP89 quenched the two films, and PET-MAD relaxed them, and then, with every mass set to 25 u, melted the middle of the stack at 5000 K, held it at 3200 K for 4.5 ps, cooled it to 1400 K in 9 ps and then to 100 K, and relaxed it. r²SCAN at 500 eV (PAW, Γ point, dipole correction) then relaxed it for up to 12 steps, towards 0.12 eV/Å. Atoms tagged 0 stayed where the potentials put them, and those tagged 2 moved as one body. The undoped stacks' and crystalline oxides' values were calculated beforehand in the DFT code, with the same PAW files. A threshold shift is the vacuum step of a blank, which is the same stack with a layer of HfO₂, less this stack's.", "check_against_measurements": "This method missed its check: for six elements, differences between mean shifts were 0.32 V off, where 0.25 was allowed and predicting no change gives 0.44. That supports a large change's direction, and not its size. The other quantities are unchecked. No measured shift was compared for Lu. Measured with Sc alone, in other stacks: −0.05 V for a whole film of its oxide, with fixed charge taken out (Adachi et al., ECS Transactions 11(4), 157, 2007).", "limits": "There is no silicon channel, gate metal or fixed charge, and the layer was put at the interface by hand. The potentials have no explicit long-range electrostatics. PET-MAD's energies favour large dipoles more than r²SCAN's do, so it probably exaggerates differences between layers. The slab's free faces can set its gap. The melt's height is fixed by an assumed volume for each oxide, which the added thickness mostly repeats.", "note": "This is one small glass. Its step scatters from glass to glass by 0.6 to 1.2 V, depending on the layer, so only the mean of many is a prediction. A state's shares are as the DFT code divides it among the atoms, and another division would give other shares.", "zero_of_the_shifts": "The blank only adds HfO₂ to HfO₂, which should shift nothing, yet its vacuum step lies 0.26 ± 0.05 V from that of the stack with no layer, for an unknown cause. So the zero of these shifts is unsure by about that much, and those from the blank were mostly more negative than the measured ones. This layer's mean shift is negative from the blank and positive from the stack with no layer, so the calculation doesn't show which way it moves a threshold.", "threshold_shift_of_all_cells_V": {"mean": -0.256, "standard_error": 0.078, "cells": 124, "mean_from_the_stack_with_no_layer": 0.012}, "r2SCAN": {"vacuum_step_hafnia_less_silica_eV": -2.264, "slab_gap_eV": 3.364, "highest_filled_state_shares": {"O": 0.91, "Si": 0.04, "Hf": 0.0, "Lu": 0.05, "Sc": 0.0}, "lowest_empty_state_shares": {"O": 0.4, "Si": 0.0, "Hf": 0.59, "Lu": 0.0, "Sc": 0.0}, "threshold_shift_V": 0.74, "largest_force_left_eV_per_angstrom": 0.1, "dopants": {"Lu": {"effective_coordination_number": 5.37, "oxygen_bond_angstrom": 2.22, "share_of_its_oxygens_on_Si": 0.59, "share_of_its_oxygens_on_Hf": 0.56}, "Sc": {"effective_coordination_number": 4.59, "oxygen_bond_angstrom": 2.087, "share_of_its_oxygens_on_Si": 0.67, "share_of_its_oxygens_on_Hf": 0.44}}, "Si_O_Si_bridges": 36, "oxygens_on_one_Si": 24, "O_O_bonds": 0}, "structure_from_the_learned_potentials": {"cell_angstrom": [10.5, 10.5, 29.0], "elements": "O Si Si O O O Si O O O O Si O Si Si O Si Si O O O Si Si O O O O O O O O O Si O O O Si Si O O O Si O O O O Si O Si O Si O O O O Si O O Si Si O O Si Si O O Si O Si O O O Hf O O Hf O O Hf O O O Hf Hf Hf O O Hf O O Hf O O Hf O O O Hf O O O O O O Hf Hf O O O O O O O O O O O Hf Hf O O O O O O Hf Hf O O Hf O O Hf Hf Hf O O O O Hf O Hf Hf Hf O Lu O O O Lu Lu O O O O Sc O Lu O Lu Lu O Sc O", "tags": "11011110011110101111101110110111100101000000001100000110011111001001000012212211222112212211122211111112211121121222122111212212221122222111122111111111111111111111", "positions_angstrom": [[1.643, 2.669, 9.547], [1.081, 9.169, 9.444], [0.545, 3.571, 8.856], [8.836, 0.259, 11.088], [10.452, 4.508, 10.033], [8.609, 4.738, 11.834], [4.452, 0.54, 11.851], [4.433, 6.752, 5.269], [5.133, 9.379, 5.765], [5.586, 8.639, 14.909], [4.91, 5.523, 9.507], [9.571, 5.575, 10.826], [2.981, 10.042, 15.642], [8.955, 9.348, 6.905], [5.43, 5.756, 13.276], [5.259, 4.156, 5.325], [7.065, 8.031, 14.508], [6.314, 2.458, 19.072], [1.041, 4.547, 13.187], [5.728, 0.525, 10.773], [7.089, 2.745, 12.514], [8.358, 6.497, 8.159], [0.647, 6.069, 13.332], [4.946, 1.307, 13.176], [0.684, 9.022, 19.655], [4.256, 7.725, 7.706], [8.804, 6.48, 9.723], [10.327, 6.58, 11.897], [6.817, 6.023, 8.083], [3.273, 1.258, 11.024], [7.927, 7.415, 15.846], [4.392, 6.915, 12.928], [5.787, 10.033, 9.421], [9.848, 2.943, 7.881], [9.446, 10.3, 8.119], [1.262, 0.258, 9.58], [4.066, 5.213, 5.703], [1.73, 1.451, 10.598], [5.896, 3.523, 7.735], [5.955, 1.586, 5.81], [10.474, 4.151, 5.592], [6.244, 3.152, 6.189], [1.408, 8.662, 7.942], [2.59, 8.597, 5.702], [10.284, 9.016, 5.98], [8.441, 7.936, 7.479], [7.16, 4.042, 11.544], [9.816, 3.803, 15.015], [6.064, 0.06, 6.423], [7.864, 3.404, 6.003], [1.165, 8.214, 6.409], [2.559, 4.74, 5.255], [1.379, 4.453, 7.758], [7.345, 9.55, 9.35], [3.994, 9.553, 12.339], [1.242, 4.994, 6.207], [0.971, 6.608, 6.238], [2.69, 6.615, 9.501], [1.47, 0.064, 15.198], [8.862, 9.988, 9.665], [4.888, 8.807, 9.847], [7.022, 3.944, 9.928], [9.262, 3.897, 6.667], [3.867, 6.323, 8.496], [1.786, 8.664, 10.829], [5.434, 0.229, 7.923], [4.122, 8.143, 6.108], [10.026, 8.838, 10.016], [6.134, 4.733, 8.796], [9.126, 5.378, 7.309], [7.634, 10.082, 6.266], [3.843, 5.244, 7.302], [5.168, 10.038, 19.547], [5.523, 7.619, 21.928], [5.522, 10.343, 21.735], [6.953, 8.117, 17.687], [9.023, 7.619, 21.927], [7.275, 5.133, 23.689], [8.471, 5.206, 15.344], [0.106, 9.852, 15.972], [9.025, 10.342, 21.735], [0.272, 2.692, 23.739], [9.023, 3.84, 23.316], [9.177, 5.474, 19.256], [5.729, 2.798, 14.418], [3.772, 5.134, 23.69], [9.021, 2.368, 21.927], [3.6, 2.521, 17.663], [3.772, 7.942, 23.742], [7.272, 2.691, 23.745], [9.114, 9.092, 19.871], [5.961, 6.39, 17.848], [10.116, 6.496, 14.568], [9.024, 9.089, 23.318], [0.274, 7.941, 23.741], [0.274, 10.384, 23.692], [9.422, 5.421, 17.147], [8.828, 0.634, 15.811], [9.35, 2.015, 17.161], [5.225, 9.177, 17.738], [7.351, 6.092, 20.099], [3.321, 9.068, 19.543], [7.071, 3.9, 15.428], [0.272, 5.134, 23.69], [2.024, 3.839, 23.316], [1.96, 0.177, 19.603], [3.778, 6.387, 19.987], [2.418, 3.938, 17.296], [7.273, 10.382, 23.692], [6.98, 1.124, 14.9], [3.802, 1.063, 20.086], [9.025, 5.093, 21.732], [0.252, 6.427, 20.058], [2.024, 10.342, 21.735], [5.524, 5.093, 21.734], [5.524, 2.368, 21.929], [7.542, 3.493, 18.825], [5.524, 3.84, 23.316], [7.272, 6.504, 22.216], [4.547, 2.14, 15.946], [1.398, 9.862, 13.714], [8.943, 7.649, 18.399], [2.024, 2.368, 21.927], [9.042, 0.049, 18.708], [3.773, 2.692, 23.742], [3.773, 1.253, 22.218], [9.146, 2.004, 19.194], [7.274, 7.941, 23.744], [2.022, 5.093, 21.733], [2.023, 9.089, 23.317], [6.013, 5.102, 11.923], [5.008, 3.496, 19.089], [0.272, 6.503, 22.215], [5.524, 9.09, 23.318], [0.272, 1.253, 22.217], [2.023, 7.62, 21.925], [3.773, 10.383, 23.693], [10.184, 3.756, 19.029], [7.926, 9.05, 13.58], [2.008, 7.414, 19.372], [1.509, 7.239, 17.536], [7.272, 1.254, 22.218], [3.772, 6.504, 22.216], [5.492, 5.485, 19.502], [6.988, 8.971, 19.632], [5.406, 0.031, 16.065], [7.535, 9.812, 16.591], [0.321, 1.292, 20.147], [4.81, 4.549, 14.114], [0.384, 3.557, 16.875], [3.375, 8.574, 14.064], [6.814, 6.456, 13.948], [7.151, 1.461, 20.103], [1.707, 7.314, 13.324], [1.189, 1.68, 15.202], [7.741, 0.693, 12.776], [9.328, 1.098, 13.873], [10.244, 7.692, 16.525], [0.832, 1.681, 11.895], [3.685, 7.692, 11.021], [0.232, 8.837, 12.288], [5.634, 1.245, 18.171], [0.33, 2.633, 13.571], [2.215, 1.158, 17.906]]}, "structure_after_r2SCAN": {"cell_angstrom": [10.5, 10.5, 29.0], "elements": "O Si Si O O O Si O O O O Si O Si Si O Si Si O O O Si Si O O O O O O O O O Si O O O Si Si O O O Si O O O O Si O Si O Si O O O O Si O O Si Si O O Si Si O O Si O Si O O O Hf O O Hf O O Hf O O O Hf Hf Hf O O Hf O O Hf O O Hf O O O Hf O O O O O O Hf Hf O O O O O O O O O O O Hf Hf O O O O O O Hf Hf O O Hf O O Hf Hf Hf O O O O Hf O Hf Hf Hf O Lu O O O Lu Lu O O O O Sc O Lu O Lu Lu O Sc O", "tags": "11011110011110101111101110110111100101000000001100000110011111001001000012212211222112212211122211111112211121121222122111212212221122222111122111111111111111111111", "positions_angstrom": [[1.674, 2.748, 9.596], [1.065, 9.271, 9.398], [0.545, 3.571, 8.856], [8.734, 0.645, 10.851], [10.424, 4.5, 10.02], [8.659, 4.836, 11.843], [4.507, 0.585, 11.832], [4.433, 6.752, 5.269], [5.133, 9.379, 5.765], [5.785, 8.746, 14.728], [4.905, 5.506, 9.502], [9.614, 5.627, 10.782], [3.14, 10.192, 15.56], [8.955, 9.348, 6.905], [5.564, 5.88, 13.153], [5.259, 4.156, 5.325], [7.239, 8.14, 14.27], [6.399, 2.591, 18.779], [1.236, 4.568, 13.001], [5.802, 0.521, 10.79], [7.111, 2.848, 12.442], [8.358, 6.497, 8.159], [0.872, 6.097, 13.135], [5.03, 1.345, 13.161], [0.766, 9.133, 19.346], [4.256, 7.725, 7.706], [8.837, 6.547, 9.713], [10.458, 6.616, 11.781], [6.817, 6.023, 8.083], [3.383, 1.332, 10.954], [8.109, 7.537, 15.595], [4.568, 7.069, 12.86], [5.79, 10.034, 9.418], [9.848, 2.943, 7.881], [9.446, 10.3, 8.119], [1.405, 0.334, 9.394], [4.066, 5.213, 5.703], [1.834, 1.441, 10.51], [5.896, 3.523, 7.735], [5.955, 1.586, 5.81], [10.474, 4.151, 5.592], [6.244, 3.152, 6.189], [1.408, 8.662, 7.942], [2.59, 8.597, 5.702], [10.284, 9.016, 5.98], [8.441, 7.936, 7.479], [7.228, 4.132, 11.471], [9.932, 3.878, 14.767], [6.064, 0.06, 6.423], [7.864, 3.404, 6.003], [1.165, 8.214, 6.409], [2.559, 4.74, 5.255], [1.379, 4.453, 7.758], [7.341, 9.518, 9.371], [3.99, 9.633, 12.337], [1.242, 4.994, 6.207], [0.971, 6.608, 6.238], [2.681, 6.613, 9.493], [1.6, 0.146, 15.137], [8.815, 10.115, 9.632], [4.836, 8.858, 9.852], [7.119, 3.976, 9.872], [9.262, 3.897, 6.667], [3.867, 6.323, 8.496], [1.772, 8.78, 10.777], [5.434, 0.229, 7.923], [4.122, 8.143, 6.108], [10.016, 9.051, 10.101], [6.134, 4.733, 8.796], [9.126, 5.378, 7.309], [7.634, 10.082, 6.266], [3.843, 5.244, 7.302], [5.265, 10.162, 19.238], [5.607, 7.741, 21.62], [5.606, 10.464, 21.427], [7.038, 8.237, 17.384], [9.106, 7.74, 21.619], [7.358, 5.254, 23.381], [8.622, 5.307, 15.066], [0.232, 10.0, 15.928], [9.109, 10.464, 21.427], [0.356, 2.814, 23.431], [9.107, 3.961, 23.008], [9.263, 5.592, 18.962], [5.828, 2.961, 14.288], [3.856, 5.255, 23.382], [9.105, 2.49, 21.619], [3.652, 2.642, 17.472], [3.856, 8.063, 23.434], [7.356, 2.813, 23.437], [9.195, 9.201, 19.58], [6.023, 6.506, 17.532], [10.37, 6.61, 14.371], [9.108, 9.21, 23.01], [0.357, 8.063, 23.433], [0.358, 10.505, 23.384], [9.565, 5.535, 16.879], [8.93, 0.752, 15.618], [9.45, 2.157, 16.932], [5.312, 9.304, 17.456], [7.432, 6.227, 19.797], [3.406, 9.201, 19.251], [7.192, 4.069, 15.272], [0.356, 5.255, 23.382], [2.107, 3.96, 23.008], [2.023, 0.288, 19.29], [3.882, 6.518, 19.698], [2.536, 4.102, 17.108], [7.356, 10.503, 23.384], [7.099, 1.312, 14.771], [3.863, 1.21, 19.751], [9.108, 5.214, 21.424], [0.342, 6.552, 19.757], [2.108, 10.463, 21.427], [5.607, 5.215, 21.426], [5.607, 2.49, 21.621], [7.619, 3.642, 18.558], [5.607, 3.961, 23.008], [7.356, 6.626, 21.908], [4.606, 2.305, 15.767], [1.491, 9.767, 13.756], [9.024, 7.76, 18.126], [2.107, 2.489, 21.619], [9.117, 0.182, 18.458], [3.857, 2.814, 23.434], [3.856, 1.374, 21.91], [9.236, 2.137, 18.943], [7.357, 8.062, 23.436], [2.106, 5.214, 21.425], [2.107, 9.21, 23.009], [6.072, 5.188, 11.8], [5.095, 3.619, 18.821], [0.356, 6.625, 21.907], [5.608, 9.211, 23.01], [0.355, 1.375, 21.909], [2.106, 7.741, 21.617], [3.857, 10.504, 23.385], [10.279, 3.876, 18.784], [8.112, 9.131, 13.328], [2.118, 7.533, 19.089], [1.679, 7.374, 17.244], [7.356, 1.375, 21.91], [3.856, 6.626, 21.908], [5.59, 5.61, 19.182], [7.066, 9.082, 19.34], [5.494, 0.197, 15.797], [7.653, 9.918, 16.358], [0.408, 1.406, 19.864], [4.92, 4.719, 14.036], [0.518, 3.643, 16.636], [3.491, 8.596, 14.042], [6.995, 6.561, 13.732], [7.229, 1.594, 19.812], [1.963, 7.302, 13.058], [1.314, 1.758, 15.0], [7.769, 0.826, 12.59], [9.419, 1.155, 13.688], [10.365, 7.801, 16.302], [0.926, 1.492, 11.825], [3.602, 7.73, 11.019], [0.281, 8.874, 12.284], [5.737, 1.363, 17.895], [0.448, 2.656, 13.371], [2.168, 1.353, 17.635]]}, "run_times": ["melt and quench of 2 cells with the learned potential PET-MAD, 64 runs (164 atoms): 2,024 to 5,140 s each on 4 vCPUs (AMD EPYC, Intel Xeon).", "r²SCAN relaxation, 128 runs (164 atoms): 130 to 1,020 s each on 16 vCPUs (AMD EPYC, Intel Xeon).", "HSE06 single point, 4 runs (164 atoms): 425 to 596 s each on 16 vCPUs (AMD EPYC)."]}